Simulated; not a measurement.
{"formula": "LiTl3S2", "space_group": "C2/m", "property": "band gap", "method": {"name": "HSE06, without phonons or spin–orbit coupling, but for the values that name the coupling", "program": "dft", "known_error": "In our tests on 150 semiconductors to which it gave 1 to 4 eV, HSE06 missed the measured gap by 0.3 eV on average, and was up to about 1 eV too narrow in ionic ones."}, "notes": ["HSE06's band edges were sought on its k-mesh, at points where the ground state's bands lie at or near their edges, and where its own levels pointed to a narrower gap. So a place that symmetry doesn't fix is usually taken from those bands, and is only rough.", "The change that spin–orbit coupling makes to the gap is from HSE06 made self-consistent with it.", "In our tests on 16 gaps under 4 eV, HSE06 with the coupling was 0.2 eV narrower than measured on average, and it can be 1 eV narrower in an ionic crystal.", "Coordinates of k are in the reciprocal axes of the conventional cell."], "structure": {"cell": {"a": 16.929, "b": 3.963, "c": 11.296, "beta": 122.8}, "sites": [["Li", "4i", 0.0731, 0, 0.1519], ["Tl", "4i", 0.1494, 0, 0.5052], ["Tl", "4i", 0.2696, 0, 0.8664], ["Tl", "4i", 0.4484, 0, 0.2608], ["S", "4i", 0.0962, 0, 0.9534], ["S", "4i", 0.3552, 0, 0.6894]], "relaxed_in": "r²SCAN+rVV10", "starting_structure": "a calculated one from the Alexandria database"}, "values": {"band_gap_eV": 1.51, "gap_type": "indirect", "valence_top_at": "near k = (0.78, 0.06, −0.1)", "conduction_bottom_at": "near k = (0.54, 0.45, −0.52)", "least_direct_gap_eV": 2.03, "least_direct_gap_at": "near k = (0.71, 0.43, −0.64)", "band_gap_with_spin_orbit_eV": 1.43, "least_direct_gap_with_spin_orbit_eV": 1.94}, "ground_state": {"method": "r²SCAN+rVV10", "program": "dft", "energy_above_hull_meV_per_atom": 36, "band_gap_eV": 1.24, "band_gap_with_spin_orbit_eV": 1.16, "magnetic_order": "none"}, "run_times": {"this_property": ["HSE06 single point with band energies, 2 runs (12 atoms): 24 s (24 k-points, bands at 3 k-points) and 51 s (54 k-points, bands at 8 k-points) on 16 vCPUs (Intel Xeon).", "HSE06+SOC single point with band energies (12 atoms, 24 k-points, bands at 3 k-points): 2.8 min on 16 vCPUs (Intel Xeon).", "Together these used 64 vCPU-minutes."]}}